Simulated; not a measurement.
{"formula": "C4H7InO5", "space_group": "Cmcm", "property": "refractive index and optical absorption", "method": {"name": "r²SCAN+rVV10 by independent particles, moved to HSE06's gap, without excitons, local fields, phonons or spin–orbit coupling", "program": "dft", "known_error": "In our tests on 54 crystals with direct gaps over 1.2 eV, it missed the refractive index measured below the gap by 3% on average, while Abbe numbers were about a quarter too high, and absorption near the edge was often only half the measured."}, "notes": ["Local fields would lower the index and the absorption most for light polarised perpendicular to its chains.", "The onsets share the error of HSE06's gap. In our tests on 19 crystals other than halides to which it gave over 6 eV, HSE06 missed the measured gap, mostly an edge of absorption, by 0.65 eV on average, and was usually too narrow.", "The remaining notes are on the crystal's structure and ground state.", "The gap in r²SCAN+rVV10 is typically 20 to 30% too narrow, by our tests."], "structure": {"cell": {"a": 14.525, "b": 6.527, "c": 7.29}, "sites": [["In", "4a", 0, 0, 0], ["H", "4c", 0, 0.3067, 0.25], ["H", "8g", 0.1811, 0.4272, 0.25], ["H", "16h", 0.2542, 0.4045, 0.6272], ["C", "8g", 0.1355, 0.7337, 0.25], ["C", "8g", 0.2122, 0.5799, 0.25], ["O", "4c", 0, 0.1596, 0.25], ["O", "16h", 0.1056, 0.2088, 0.5955]], "relaxed_in": "r²SCAN+rVV10", "starting_structure": "a measured one from the Crystallography Open Database"}, "values": {"refractive_index_at_long_wavelengths": 1.57, "electronic_permittivity": 2.46, "refractive_index_at_589_nm": 1.58, "refractive_index_at_589_nm_by_polarisation": {"along a": 1.54, "along b": 1.54, "along c": 1.66}, "birefringence_at_long_wavelengths": 0.111, "birefringence_at_589_nm": 0.117, "abbe_number": 58, "onset_of_direct_absorption_at_1_per_μm_eV": 6.91, "onset_above_band_gap_eV": 0.64, "onset_of_direct_absorption_at_10_per_μm_eV": 7.18, "direct_absorption_at_589_nm_per_μm": 0, "efficiency_of_an_ideal_solar_cell_0.5_μm_thick_by_direct_absorption_percent": 0.0}, "ground_state": {"method": "r²SCAN+rVV10", "program": "dft", "energy_above_hull_meV_per_atom": 113, "magnetic_order": "none"}, "notes_on_the_results": {"notes": ["Every transition is moved up by 1.21 eV, which makes the least direct gap 6.43 eV, as in HSE06. The band gap in HSE06 is 6.27 eV, and without phonons nothing is absorbed between the two.", "The transition across r²SCAN+rVV10's least direct gap, at Γ, is forbidden or nearly so: its Kane energy 2|p|²/m is under 0.01 eV. The first transition at that point whose mean Kane energy is 1 eV or more lies 0.51 eV higher.", "Direct absorption that is under 1 per μm, but can still matter in a thick piece, begins at the least direct gap of 6.43 eV.", "Some polarisation reaches 1 per μm at 6.79 eV, and at 7.01 eV all of them do, a spread of 0.23 eV. By axis, it is first reached at 6.79 eV along a, 7.01 eV along b and 6.95 eV along c.", "Up to 13 eV, the mean ε₂, smoothed, has peaks of 3.2 at 8.2 eV and 2.0 at 9.9 eV."]}, "run_times": {"this_property": ["HSE06 single point with band energies (34 atoms, 3×3×3 k-mesh, bands at 5 k-points): 27 s on 16 vCPUs (AMD EPYC).", "r²SCAN+rVV10 single point with independent-particle optics (34 atoms, 48 k-points, 84 empty bands): 6.4 min on 4 vCPUs (AMD EPYC).", "r²SCAN+rVV10 single point with independent-particle optics (34 atoms, 48 k-points, 1 k-point for the optics, 56 empty bands): 16 s on 16 vCPUs (AMD EPYC).", "Together these used 37 vCPU-minutes."]}}